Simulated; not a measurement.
{"formula": "Mg2Pd2Al", "space_group": "C2/c", "property": "relaxed structure and formation energy", "method": {"name": "r²SCAN", "program": "dft", "known_error": "On alloys and other crystals with few anions or none in our tests, it missed measured formation enthalpies by 0.05 eV per atom and volumes by 1.5% on average. Its competing phases and elements may have used any of our builds. Put on one zero, their energies agreed within 0.13 meV per atom in nine of ten, but about one magnetic run in fifty ended in another state."}, "notes": ["A learned potential took the relaxation's first steps, and DFT finished it. No distortion of lower symmetry was looked for, except any that an order of spins or orbitals brings, so the crystal may be unstable against one.", "The hull is built from a list of measured and predicted phases of these elements, in the same method. Most of those were relaxed by a learned potential and then loosely by DFT, which in a few left the potential's cell as it was.", "In our tests the cohesive energies of 22 transition metals missed by 0.4 eV per atom on average, and a compound carries its elements' errors in proportion.", "The states at the Fermi level are averaged over about 0.1 eV.", "The formation energy is relative to hcp Mg, fcc Pd (ferromagnetic in r²SCAN, unlike the real metal; the moments lower that metal by about 10 meV per Pd atom) and fcc Al."], "values": {"formation_energy_eV_per_atom": -0.629, "energy_above_hull_meV_per_atom": 95, "cohesive_energy_eV_per_atom": 3.67, "band_gap_eV": 0.0, "states_at_fermi_level_per_eV_per_atom": 0.28, "unenhanced_sommerfeld_coefficient_mJ_per_K2_per_mol_of_atoms": 0.66, "density_g_per_cm3": 5.5, "volume_Å3_per_atom": 17.43, "magnetic_order": "none", "dimensions_of_bonding": 3, "is_polar": false, "nearest_neighbours_Å": {"Pd–Al": 2.44, "Mg–Pd": 2.78}, "neighbours": {"Mg": "6 Pd at 2.78 to 3.00 Å, 4 Al (2 at 3.08, 1 at 3.20 and 1 at 3.25 Å) and 3 Mg (2 at 3.25 and 1 at 3.38 Å)", "Pd": "2 Al at 2.44 and 2.47 Å, 2 Pd at 2.64 and 2.84 Å and 6 Mg at 2.78 to 3.00 Å", "Al": "4 Pd (2 at 2.44 and 2 at 2.47 Å) and 8 Mg (4 at 3.08, 2 at 3.20 and 2 at 3.25 Å) [distorted icosahedron]"}, "lowest_mixture_of_other_formulas": [{"formula": "Mg3Pd2Al", "space_group": "Fd-3m", "share_of_atoms": 0.6, "formation_energy_eV_per_atom": -0.647, "structure_is_by_analogy": true}, {"formula": "MgPd2Al", "space_group": "P4/mmm", "share_of_atoms": 0.4, "formation_energy_eV_per_atom": -0.838, "structure_is_from": "Alexandria"}], "energy_above_that_mixture_meV_per_atom": 95}, "structure": {"cell": {"a": 9.655, "b": 5.155, "c": 7.261, "beta": 105.26}, "sites": [["Mg", "8f", 0.1568, 0.1431, 0.152], ["Pd", "8f", 0.1263, 0.3584, 0.5007], ["Al", "4e", 0, 0.6636, 0.25]], "relaxed_in": "r²SCAN", "before_relaxation": {"source": "a guess, made by putting other elements into another crystal's structure, and relaxing or resizing it with learned potentials", "space_group": "C2/c", "cell": {"a": 9.657, "b": 5.177, "c": 7.252, "beta": 105.27}, "sites": [["Mg", "8f", 0.1564, 0.1423, 0.1515], ["Pd", "8f", 0.1258, 0.3565, 0.4999], ["Al", "4e", 0, 0.6586, 0.25]]}}, "notes_on_the_results": {"notes": ["Learned potentials relaxed some other structures of this formula and put them higher, and DFT didn't calculate them, so one may still be lower. The nearest is in space group Fdd2, and is estimated to lie about 10 meV per atom higher.", "The relaxed crystal is itself among the listed phases, one built by analogy with a form of Ca₂Pd₂Al.", "No lower state came from starting with parallel spins.", "Its electrons could fill whole bands, but these overlap the next by at least 1.03 eV."]}, "run_times": {"relaxation_and_ground_state": ["The learned potential PET-MAD, first guess at the structure, which DFT may not use (10 atoms): 18 s on 4 vCPUs (AMD EPYC).", "r²SCAN single point, 2 runs (10 atoms): 17 s (192 k-points, light settings) and 21 s (72 k-points, spin-polarised) on 4 vCPUs (Intel Xeon).", "r²SCAN single point, 3 runs (10 atoms): from 8 s (192 k-points, spin-polarised, light settings) to 12 s (480 k-points) on 16 vCPUs (Intel Xeon), summing to 32 s.", "r²SCAN relaxation (10 atoms, 200 k-points, 5 steps): 9 s on 16 vCPUs (Intel Xeon).", "r²SCAN single point with band energies (10 atoms, 240 k-points, bands at 369 k-points): 20 s on 16 vCPUs (Intel Xeon).", "Together these used 20 vCPU-minutes."]}}